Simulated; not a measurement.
{"formula": "MgCrB4", "space_group": "I-4m2", "property": "orbital make-up of the electronic states", "method": {"name": "r²SCAN, with Löwdin's projections of the states", "program": "our DFT code", "known_error": "In our tests on 61 crystals, our DFT code and VASP agreed within 0.05 eV on a centre and 1 point on a share nine times in ten, but another choice of orbitals often changes a share by 10 to 60% of itself, and typically moves a centre by 0.1 eV, or by 0.3 for an early metal's d and 0.7 for a metal's p."}, "notes": ["Our DFT code projects the states on free atoms' orbitals, made orthogonal by Löwdin's method, and our own script averages over energy, so counts and shares are approximate.", "A shell's centre is the mean energy of the middle 80% of its filled states, over all its element's atoms, and its marks are the means around their 10% and 90% points. Its count includes its share of the bonds, so a formally empty shell has one too.", "Energies are from the Fermi level, and states are counted down to −17 eV. A shell may have gaps between its marks, so its centre is a mean and needn't be a level. Weight in a distant band can pull a mark far out, and the centre too.", "Densities of states are of both spins, and are converged to about 5%, except beside narrow peaks and in dips. Those at the Fermi level are averaged over about 0.1 eV, so beside a steep edge they take in its tail.", "The rest of the states lies in shells that aren't named, such as most elements' outer s, or in no orbital, as between the atoms. Most metals' empty p shells aren't projected on, so their neighbours' counts and shares take in part of that weight.", "The remaining notes are on the crystal's structure and ground state.", "r²SCAN puts the magnetic metals Cr, Fe and Co too low in energy beside many of their compounds, so one that has been made can seem unstable, most of all where that element is among its competing phases.", "r²SCAN can give a metal moments that are too large, or that the real one lacks, and can choose the wrong order."], "caution": "The crystal's structure or ground state is in some doubt; see the notes after the results.", "values": {"filled_shells": {"Cr 3d": {"electrons_per_atom": 5.1, "centre_eV": -2.53, "lower_mark_eV": -6.8, "upper_mark_eV": -0.5}, "B 2p": {"electrons_per_atom": 2.7, "centre_eV": -4.98, "lower_mark_eV": -10.0, "upper_mark_eV": -1.6}}, "states_at_the_fermi_level_per_eV_per_atom": 0.21, "mean_states_per_eV_per_atom_in_ranges_from_the_fermi_level": {"−1.5 to 0 eV": 0.29, "−0.3 to 0 eV": 0.26, "0 to 0.3 eV": 0.21, "0 to 1.5 eV": 0.2}, "shares_at_the_fermi_level_percent": {"Cr 3d": 66, "B 2p": 30, "the rest": 4}, "states_at_the_fermi_level_per_eV_per_atom_of_its_element": {"Cr 3d": 0.85, "B 2p": 0.097}}, "structure": {"cell": {"a": 3.076, "c": 10.462}, "sites": [["Mg", "2a", 0, 0, 0], ["Cr", "2c", 0, 0.5, 0.25], ["B", "4e", 0, 0, 0.411], ["B", "4f", 0, 0.5, 0.6691]], "relaxed_in": "r²SCAN", "starting_structure": "a calculated one from the Alexandria database"}, "ground_state": {"method": "r²SCAN", "program": "our DFT code", "energy_above_hull_meV_per_atom": 56, "magnetic_order": "antiferromagnetic"}, "notes_on_the_results": {"notes": ["Within 1.5 eV of the Fermi level the density of states, per eV and atom and averaged over about 0.1 eV, is highest (0.47) at the lower end of that range. Within 1.5 eV of the Fermi level it is lowest (0.14) at +0.45 eV.", "The remaining notes are on the crystal's structure and ground state.", "The crystal lies 56 meV per atom above another structure of this formula, one from OQMD in space group Pbam.", "In its magnetic order, a distortion strains the crystal by up to 0.7%, which is averaged out in the structure that is given."]}, "run_times": {"this_property": ["Our DFT code, r²SCAN single point with density of states (12 atoms, 864 k-points, 5,324-point k-mesh for the density of states, spin-polarised): 8.3 min on 16 vCPUs (Intel Xeon)."]}}